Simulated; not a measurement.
{"formula": "Mg3Ag4Ga4", "space_group": "C2/m", "property": "relaxed structure and formation energy", "method": {"name": "r²SCAN", "program": "dft", "known_error": "On alloys and other crystals with few anions or none in our tests, it missed measured formation enthalpies by 0.05 eV per atom and volumes by 1.5% on average. Its competing phases and elements may have used any of our builds. Put on one zero, their energies agreed within 0.13 meV per atom in nine of ten, but about one magnetic run in fifty ended in another state."}, "notes": ["A learned potential took the relaxation's first steps, and DFT finished it. No distortion of lower symmetry was looked for, except any that an order of spins or orbitals brings, so the crystal may be unstable against one.", "The hull is built from a list of measured and predicted phases of these elements, in the same method. Most of those were relaxed by a learned potential and then loosely by DFT, which in a few left the potential's cell as it was.", "In our tests the cohesive energies of 22 transition metals missed by 0.4 eV per atom on average, and a compound carries its elements' errors in proportion.", "The states at the Fermi level are averaged over about 0.1 eV.", "A label such as Mg1 counts that element's sites, in the structure's order.", "The formation energy is relative to hcp Mg, fcc Ag and α-Ga.", "Our list of phases has no other structure of this formula, so none was compared."], "values": {"formation_energy_eV_per_atom": -0.112, "energy_above_hull_meV_per_atom": 23, "cohesive_energy_eV_per_atom": 2.65, "band_gap_eV": 0.0, "states_at_fermi_level_per_eV_per_atom": 0.31, "unenhanced_sommerfeld_coefficient_mJ_per_K2_per_mol_of_atoms": 0.72, "density_g_per_cm3": 6.65, "volume_Å3_per_atom": 17.79, "magnetic_order": "none", "dimensions_of_bonding": 3, "is_polar": false, "nearest_neighbours_Å": {"Ga–Ga": 2.54, "Ag–Ga": 2.59, "Mg–Ag": 2.97, "Mg–Ga": 3.01}, "neighbours": {"Mg1": "4 Ag at 2.97 Å, 8 Ga at 3.02 Å and 2 Mg at 3.08 Å", "Mg2": "6 Ga (1 at 3.01, 2 at 3.02 and 3 at 3.03 Å), 6 Ag (1 at 3.02, 2 at 3.04 and 3 at 3.06 Å) and 2 Mg at 3.08 Å", "Ag1": "3 Ga (1 at 2.59 and 2 at 2.60 Å), 6 Mg (2 at 2.97, 2 at 3.04 and 2 at 3.06 Å) and 2 Ag at 3.08 Å", "Ag2": "4 Ga (2 at 2.65, 1 at 2.81 and 1 at 2.84 Å), 6 Ag (2 at 2.92, 2 at 2.93 and 2 at 3.08 Å) and 2 Mg at 3.02 and 3.06 Å [anticuboctahedron]", "Ga1": "5 Ag at 2.59 to 2.84 Å, 4 Mg (2 at 3.02 and 2 at 3.03 Å) and 2 Ga at 3.08 Å", "Ga2": "3 Ga (1 at 2.54 and 2 at 3.08 Å), 2 Ag at 2.60 Å and 6 Mg (1 at 3.01, 4 at 3.02 and 1 at 3.03 Å)"}, "lowest_mixture_of_other_formulas": [{"formula": "Mg2Ga5", "space_group": "I4/mmm", "share_of_atoms": 0.477, "formation_energy_eV_per_atom": -0.137, "structure_is_from": "the Materials Project"}, {"formula": "MgAg3", "space_group": "Cmcm", "share_of_atoms": 0.455, "formation_energy_eV_per_atom": -0.13, "structure_is_by_analogy": true}, {"formula": "MgAgGa", "space_group": "P-62m", "share_of_atoms": 0.068, "formation_energy_eV_per_atom": -0.156, "structure_is_by_analogy": true}], "energy_above_that_mixture_meV_per_atom": 23}, "structure": {"cell": {"a": 28.122, "b": 4.546, "c": 3.076, "beta": 95.77}, "sites": [["Mg", "2a", 0, 0, 0], ["Mg", "4i", 0.3618, 0, 0.8657], ["Ag", "4i", 0.0907, 0, 0.5829], ["Ag", "4i", 0.2681, 0, 0.2649], ["Ga", "4i", 0.1834, 0, 0.6792], ["Ga", "4i", 0.4546, 0, 0.4585]], "relaxed_in": "r²SCAN", "before_relaxation": {"source": "a calculated one from the Alexandria database", "space_group": "P-1", "cell": {"a": 3.078, "b": 4.639, "c": 14.378, "alpha": 80.83, "beta": 84.41, "gamma": 89.2}, "sites": [["Mg", "1a", 0, 0, 0], ["Mg", "2i", 0.134, 0.6381, 0.7237], ["Ag", "2i", 0.2651, 0.2689, 0.4622], ["Ag", "2i", 0.4216, 0.9093, 0.1812], ["Ga", "2i", 0.3214, 0.8156, 0.3674], ["Ga", "2i", 0.4609, 0.4535, 0.0911]]}}, "notes_on_the_results": {"notes": ["The crystal's relaxation began in space group P-1 with 11 atoms in the primitive cell, and ended within 0.03 Å of the higher symmetry of space group C2/m.", "The relaxed crystal is itself among the listed phases, one from Alexandria.", "No lower state came from starting with parallel spins."]}, "run_times": {"relaxation_and_ground_state": ["The learned potential PET-MAD, first guess at the structure, which DFT may not use (11 atoms): 11 s on 4 vCPUs (AMD EPYC).", "r²SCAN single point (11 atoms, 60 k-points, spin-polarised): 17 s on 4 vCPUs (AMD EPYC).", "r²SCAN single point, 3 runs (11 atoms, 192 k-points, light settings): from 8 s to 14 s (spin-polarised) on 16 vCPUs (AMD EPYC), summing to 35 s.", "r²SCAN relaxation, 2 runs (11 atoms): 25 s (216 k-points, 7 steps) and 36 s (468 k-points, 5 steps) on 16 vCPUs (AMD EPYC).", "r²SCAN single point with band energies (11 atoms, 280 k-points, bands at 580 k-points): 28 s on 16 vCPUs (AMD EPYC).", "Together these used 35 vCPU-minutes."]}}